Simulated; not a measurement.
{"formula": "LaMnS3", "space_group": "Pnma", "property": "phonon spectrum", "method": {"name": "harmonic phonons by finite displacements in r²SCAN", "program": "Our DFT code for the forces and phonopy 4.13 for the interpolation, with our own scripts for the force constants and sums", "known_error": "In our tests of r²SCAN, 11 of 136 crystals with a measured structure had an imaginary mode, and in 7 crystals whose lowest mode was at 20i to 73i cm⁻¹, VASP's lay within 9 cm⁻¹ of it."}, "notes": ["The force constants are from frozen waves at 8 distinct wavevectors, on a superlattice that is at least 7 Å across.", "The electrons are smeared by 0.15 eV, which weakens any anomaly that comes from the Fermi surface.", "The zone's boundary is listed only where a wave doubles the cell.", "The k-points can move a metal's low modes far: in our tests a denser mesh raised one by half in one metal, and made a large imaginary one real in another.", "The dispersion's lines are in the reciprocal axes of the conventional cell, and run from Γ up to the wave that doubles the primitive cell. A point with * is interpolated, which is least sure for the lowest branches, and can make a real mode imaginary. On a superlattice under 10 Å across, a low mode with * can be off by half or more, as one was in our test of HfVGe.", "A negative frequency is an imaginary one.", "Wavevectors q are in the reciprocal axes of the conventional cell.", "The remaining notes are on the crystal's structure and ground state.", "r²SCAN can give a metal moments that are too large, or that the real one lacks, and can choose the wrong order."], "caution": "Some of these results are doubtful; see the notes after them.", "structure": {"cell": {"a": 7.936, "b": 3.928, "c": 13.03}, "sites": [["La", "4c", 0.0804, 0.25, 0.1676], ["Mn", "4c", 0.3482, 0.25, 0.947], ["S", "4c", 0.2074, 0.25, 0.7897], ["S", "4c", 0.3387, 0.25, 0.5089], ["S", "4c", 0.4736, 0.25, 0.1077]], "relaxed_in": "r²SCAN", "starting_structure": "a calculated one from the Open Quantum Materials Database"}, "values": {"has_imaginary_modes": true, "most_imaginary_frequency_cm-1": -92, "most_imaginary_at": "q = (1/2, 0, 0)", "highest_frequency_cm-1": 371, "optical_frequencies_at_gamma_cm-1": [30, 48, 56, 66, 71, 75, 82, 91, 92, 93, 98, 106, 112, 114, 121, 138, 139, 140, 141, 146, 148, 148, 156, 158, 169, 186, 186, 192, 192, 193, 193, 197, 199, 199, 200, 200, 206, 207, 226, 236, 240, 240, 245, 246, 251, 253, 254, 264, 272, 278, 284, 294, 298, 330, 341, 354, 371], "frequencies_at_zone_boundary_cm-1": {"q = (1/2, 0, 0)": [-92, -92, 48, 48, 56, 56, 77, 77, 78, 78, 78, 78, 94, 94, 96, 96, 119, 119, 119, 119, 144, 144, 147, 147, 167, 167, 174, 174, 187, 187, 193, 193, 195, 195, 202, 202, 206, 206, 215, 215, 215, 215, 224, 224, 227, 227, 237, 237, 268, 268, 275, 275, 282, 282, 297, 297, 334, 334, 364, 364], "q = (1/2, 0, 1/2)": [-92, -92, 44, 44, 56, 56, 70, 70, 82, 82, 82, 82, 92, 92, 104, 104, 118, 118, 119, 119, 144, 144, 146, 146, 164, 164, 175, 175, 191, 191, 191, 191, 196, 196, 197, 197, 206, 206, 215, 215, 221, 221, 223, 223, 224, 224, 246, 246, 257, 257, 269, 269, 291, 291, 291, 291, 346, 346, 358, 358], "q = (0, 0, 1/2)": [33, 33, 38, 38, 39, 39, 67, 67, 81, 81, 90, 90, 92, 92, 102, 102, 126, 126, 130, 130, 142, 142, 151, 151, 153, 153, 166, 166, 190, 190, 190, 190, 194, 194, 194, 194, 199, 199, 205, 205, 215, 215, 238, 238, 241, 241, 249, 249, 257, 257, 270, 270, 282, 282, 288, 288, 343, 343, 363, 363], "q = (1/2, 1/2, 1/2)": [74, 74, 74, 74, 79, 79, 79, 79, 102, 102, 102, 102, 120, 120, 120, 120, 139, 139, 139, 139, 146, 146, 146, 146, 175, 175, 175, 175, 190, 190, 190, 190, 209, 209, 209, 209, 219, 219, 219, 219, 232, 232, 232, 232, 257, 257, 257, 257, 267, 267, 267, 267, 285, 285, 285, 285, 345, 345, 345, 345], "q = (1/2, 1/2, 0)": [74, 74, 74, 74, 79, 79, 79, 79, 102, 102, 102, 102, 121, 121, 121, 121, 138, 138, 138, 138, 148, 148, 148, 148, 173, 173, 173, 173, 191, 191, 191, 191, 210, 210, 210, 210, 215, 215, 215, 215, 234, 234, 234, 234, 261, 261, 261, 261, 268, 268, 268, 268, 282, 282, 282, 282, 345, 345, 345, 345], "q = (0, 1/2, 0)": [76, 76, 77, 77, 79, 79, 82, 82, 109, 109, 112, 112, 127, 127, 129, 129, 132, 132, 138, 138, 150, 150, 159, 159, 170, 170, 181, 181, 187, 187, 188, 188, 208, 208, 210, 210, 215, 215, 220, 220, 224, 224, 227, 227, 245, 245, 245, 245, 277, 277, 282, 282, 282, 282, 284, 284, 343, 343, 346, 346], "q = (0, 1/2, 1/2)": [76, 76, 77, 77, 78, 78, 82, 82, 110, 110, 111, 111, 126, 126, 130, 130, 133, 133, 135, 135, 150, 150, 161, 161, 175, 175, 177, 177, 185, 185, 191, 191, 208, 208, 211, 211, 213, 213, 220, 220, 227, 227, 229, 229, 242, 242, 244, 244, 274, 274, 279, 279, 287, 287, 288, 288, 344, 344, 345, 345]}, "dispersion_cm-1": {"(ζ, 0, 0)": {"ζ = 0": [0, 0, 0, 30, 48, 56, 66, 71, 75, 82, 91, 92, 93, 98, 106, 112, 114, 121, 138, 139, 140, 141, 146, 148, 148, 156, 158, 169, 186, 187, 192, 192, 193, 193, 197, 199, 199, 199, 200, 206, 207, 226, 236, 240, 240, 245, 246, 251, 253, 254, 264, 272, 278, 284, 294, 298, 330, 341, 354, 371], "ζ = 1/4*": [-66, -59, 29, 32, 51, 64, 64, 68, 73, 83, 85, 86, 89, 96, 100, 115, 121, 123, 125, 125, 133, 135, 145, 150, 163, 164, 168, 179, 186, 190, 191, 191, 194, 196, 197, 198, 201, 202, 205, 207, 214, 219, 232, 234, 235, 235, 235, 246, 262, 264, 271, 275, 279, 283, 295, 299, 331, 338, 358, 369], "ζ = 1/2": [-92, -92, 48, 48, 56, 56, 77, 77, 78, 78, 78, 78, 94, 94, 96, 96, 119, 119, 119, 119, 144, 144, 147, 147, 167, 167, 174, 174, 187, 187, 193, 193, 195, 195, 202, 202, 206, 206, 215, 215, 215, 215, 224, 224, 227, 227, 237, 237, 268, 268, 275, 275, 282, 282, 297, 297, 334, 334, 364, 364]}, "(0, ζ, 0)": {"ζ = 0": [0, 0, 0, 30, 48, 56, 66, 71, 75, 82, 91, 92, 93, 98, 106, 112, 114, 121, 138, 139, 140, 141, 146, 148, 148, 156, 158, 169, 186, 187, 192, 192, 193, 193, 197, 199, 199, 199, 200, 206, 207, 226, 236, 240, 240, 245, 246, 251, 253, 254, 264, 272, 278, 284, 294, 298, 330, 341, 354, 371], "ζ = 1/4*": [43, 46, 70, 80, 83, 87, 88, 89, 100, 103, 103, 113, 114, 115, 117, 117, 123, 131, 132, 139, 141, 143, 154, 162, 163, 166, 168, 180, 181, 183, 191, 195, 197, 200, 200, 205, 208, 208, 210, 212, 218, 225, 234, 235, 236, 243, 244, 252, 261, 263, 266, 266, 279, 280, 288, 291, 333, 340, 350, 363], "ζ = 1/2": [76, 76, 77, 77, 79, 79, 82, 82, 109, 109, 112, 112, 127, 127, 129, 129, 132, 132, 138, 138, 150, 150, 159, 159, 170, 170, 181, 181, 187, 187, 188, 188, 208, 208, 210, 210, 215, 215, 220, 220, 224, 224, 227, 227, 245, 245, 245, 245, 277, 277, 282, 282, 282, 282, 284, 284, 343, 343, 346, 346]}, "(0, 0, ζ)": {"ζ = 0": [0, 0, 0, 30, 48, 56, 66, 71, 75, 82, 91, 92, 93, 98, 106, 112, 114, 121, 138, 139, 140, 141, 146, 148, 148, 156, 158, 169, 186, 187, 192, 192, 193, 193, 197, 199, 199, 199, 200, 206, 207, 226, 236, 240, 240, 245, 246, 251, 253, 254, 264, 272, 278, 284, 294, 298, 330, 341, 354, 371], "ζ = 1/4*": [17, 19, 33, 35, 45, 48, 55, 76, 82, 83, 88, 91, 92, 99, 100, 105, 121, 123, 133, 135, 140, 144, 148, 149, 150, 156, 160, 169, 187, 188, 191, 192, 192, 194, 196, 198, 199, 199, 201, 206, 207, 224, 237, 238, 239, 244, 248, 250, 254, 257, 266, 273, 279, 284, 288, 295, 334, 349, 351, 370], "ζ = 1/2": [33, 33, 38, 38, 39, 39, 67, 67, 81, 81, 90, 90, 92, 92, 102, 102, 126, 126, 130, 130, 142, 142, 151, 151, 153, 153, 166, 166, 190, 190, 190, 190, 194, 194, 194, 194, 199, 199, 205, 205, 215, 215, 238, 238, 241, 241, 249, 249, 257, 257, 270, 270, 282, 282, 288, 288, 343, 343, 363, 363]}}, "density_of_states": {"bin_width_cm-1": 20, "percent_of_modes": [0, 1, 2, 6, 8, 7, 9, 6, 7, 10, 11, 7, 6, 6, 6, 0, 1, 5, 1], "percent_imaginary": 0.7}, "mean_frequency_cm-1": null, "zero_point_energy_meV_per_atom": null, "vibrational_entropy_J_per_K_mol_atoms": null, "isochoric_heat_capacity_J_per_K_mol_atoms": null}, "ground_state": {"method": "r²SCAN", "program": "our DFT code", "energy_above_hull_meV_per_atom": 40, "magnetic_order": "antiferromagnetic"}, "notes_on_the_results": {"notes": ["The imaginary modes weren't calculated again with more k-points, although too few can make one where the bands are steep.", "There are imaginary modes at 2 of the 8 wavevectors that were calculated. The lowest calculated mode is 92i cm⁻¹ at q = (1/2, 0, 0). It has 77% of its kinetic energy on S and 22% on La, and moves the atoms mostly along b. S moves furthest. So in r²SCAN the crystal would distort at 0 K, but that functional can invent such a mode in a magnetic metal. In our test it gave a stable ferromagnet (hcp Co) a mode of about 250i cm⁻¹ in two codes, where PBEsol has a real one at 266 cm⁻¹.", "The sums over the modes don't count as values, since they need every mode to be real. With every imaginary mode, which is 0.7% of all, taken as a real one of the same size, the sums over the zone give a mean frequency of 185 cm⁻¹, a zero-point energy of 34.3 meV per atom, and at 298 K an entropy of 31.6 and a heat capacity of 23.1 J/(K·mol of atoms). The lowest gap in the spectrum runs from 299 to 330 cm⁻¹.", "It's calculated as a metal, without LO–TO splitting, so if the real crystal has a gap, the top of each band of modes may be too low.", "The forces are those of its calculated antiferromagnetic order at 0 K.", "The remaining notes are on the crystal's structure and ground state.", "Against the structure on which the magnetic orders were first compared, the lowest one's relaxation shifts atoms by up to 0.05 Å.", "The ground state's bands, in r²SCAN, touch or overlap only slightly, and that functional can close a real gap."]}, "run_times": {"this_property": ["Our DFT code, r²SCAN single point, 83 runs (spin-polarised): from 35 s (20 atoms, 128 k-points) to 2.6 min (40 atoms, 64 k-points) on 16 vCPUs (AMD EPYC), summing to 2.5 h.", "phonopy, phonon spectrum and thermal properties from given force constants (20 atoms): 2 s on 4 vCPUs (AMD EPYC).", "phonopy, phonon density of states from given force constants (20 atoms): 2 s on 4 vCPUs (AMD EPYC).", "phonopy, phonon dispersion from given force constants (20 atoms): 2 s on 4 vCPUs (AMD EPYC).", "Together these used 39 vCPU-hours."]}}